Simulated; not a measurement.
{"formula": "SrIrO3", "space_group": "Pnma", "property": "magnetocrystalline anisotropy and orbital moments", "method": {"name": "r²SCAN with spin–orbit coupling, by second variation with a local stand-in for r²SCAN's exchange–correlation kernel in the spins' response", "program": "dft", "known_error": "On 20 ferromagnetic metals in our tests, given their measured structures and orders, it had the measured easy direction for 15 and the anisotropy constant within a factor of two for 10, but another order can reverse its sign."}, "notes": ["These values belong to the calculated collinear order, which may well not be the real one, and another order would have others.", "The finest k-mesh has 1,960 points, with 139 empty bands and a smearing of 0.1 eV.", "An element's sites are numbered as they come in the structure.", "The remaining notes are on the crystal's structure and ground state.", "A real form can lie above another if it is made at high pressure or temperature. DFT can also misrank two forms, as r²SCAN puts rutile above anatase, and hcp Co above bcc.", "Without a U, r²SCAN can turn an insulating oxide or halide with moments into a metal.", "r²SCAN can give a metal moments that are too large, or that the real one lacks, and can choose the wrong order."], "caution": "The crystal's structure or ground state is in some doubt; see the notes after the results.", "values": {"anisotropy_constant_MJ_per_m3": null}, "structure": {"cell": {"a": 5.589, "b": 7.888, "c": 5.58}, "sites": [["Sr", "4c", 0.0378, 0.25, 0.4934], ["Ir", "4a", 0, 0, 0], ["O", "4c", 0.4876, 0.25, 0.5747], ["O", "8d", 0.2082, 0.5383, 0.7081]], "relaxed_in": "r²SCAN", "starting_structure": "a calculated one from the Materials Project"}, "ground_state": {"method": "r²SCAN", "program": "dft", "energy_above_hull_meV_per_atom": 50, "magnetic_order": "ferromagnetic"}, "notes_on_the_results": {"notes": ["None of the figures below is given as a value, since it is an oxide or a halide that comes out as a metal, which is often false and then spoils the anisotropy.", "Spin–orbit coupling is added to the collinear state by second variation. In r²SCAN the spin moments within atomic spheres are Ir 0.46, O1 0.12, O2 0.11 μB. The net spin moment gives μ₀M = 0.19 T.", "The easiest direction comes out as a. Spins along b cost 5.21 meV per magnetic atom more, and along c, the hardest, 9.22. The barrier between the first two is K = 13.58 MJ/m³, to within about 1.83 from the k-points and their smearing.", "Orbital moments within atomic spheres, in second variation, with the spins along a and then along b, and positive where parallel to the atom's spin: Ir 0.140 and 0.145; O1 0.006 and 0.031; O2 0.022 and 0.007 μB.", "The remaining notes are on the crystal's structure and ground state.", "The crystal lies 50 meV per atom above another structure of this formula, one built by analogy with a form of CaIrO₃, in space group Cmcm.", "The moments vanish in a run with spin–orbit coupling, so the magnetic order that is given may exist only without it."]}, "run_times": {"this_property": ["r²SCAN single point with force-theorem magnetic anisotropy, 2 runs (20 atoms, 245 k-points, spin-polarised): 84 s and 5.2 min (1,960-point k-mesh for the non-self-consistent bands) on 16 vCPUs (AMD EPYC).", "pymatgen, Ewald sums of magnetic dipoles: 1 s on 4 vCPUs (AMD EPYC).", "Together these used 1.8 vCPU-hours."]}}